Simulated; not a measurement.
{"material": "amorphous SiO₂/largely crystalline HfO₂ with an oxide layer of 50% Ge and 50% Ra", "family": "dipole layers between amorphous silica and largely crystalline hafnia", "design": {"dopant": "Ra", "codopant": "Ge", "share": 50}, "added_cations_1e14_per_cm2": {"Ge": 3.63, "Ra": 3.63}, "method": "Learned potentials made this structure. NEP89 quenched the two films, and PET-MAD relaxed them, and then, with every mass set to 25 u, melted the middle of the stack at 5000 K, held it at 3200 K for 4.5 ps, cooled it to 1400 K in 9 ps and then to 100 K, and relaxed it. r²SCAN at 500 eV (PAW, Γ point, dipole correction) then relaxed it for up to 12 steps, towards 0.12 eV/Å. Atoms tagged 0 stayed where the potentials put them, and those tagged 2 moved as one body. The undoped stacks' and crystalline oxides' values were calculated beforehand in the DFT code, with the same PAW files. A threshold shift is the vacuum step of a blank, which is the same stack with a layer of HfO₂, less this stack's.", "check_against_measurements": "This method missed its check: for six elements, differences between mean shifts were 0.32 V off, where 0.25 was allowed and predicting no change gives 0.44. That supports a large change's direction, and not its size. The other quantities are unchecked. No measured shift was compared for Ge. No measured shift was compared for Ra.", "limits": "There is no silicon channel, gate metal or fixed charge, and the layer was put at the interface by hand. The potentials have no explicit long-range electrostatics. PET-MAD's energies favour large dipoles more than r²SCAN's do, so it probably exaggerates differences between layers. The slab's free faces can set its gap. The melt's height is fixed by an assumed volume for each oxide, which the added thickness mostly repeats.", "note": "This is one small glass. Its step scatters from glass to glass by 0.6 to 1.2 V, depending on the layer, so only the mean of many is a prediction. A state's shares are as the DFT code divides it among the atoms, and another division would give other shares.", "zero_of_the_shifts": "The blank only adds HfO₂ to HfO₂, which should shift nothing, yet its vacuum step lies 0.26 ± 0.05 V from that of the stack with no layer, for an unknown cause. So the zero of these shifts is unsure by about that much, and those from the blank were mostly more negative than the measured ones.", "threshold_shift_of_all_cells_V": {"mean": -0.895, "standard_error": 0.082, "cells": 118, "mean_from_the_stack_with_no_layer": -0.644}, "r2SCAN": {"vacuum_step_hafnia_less_silica_eV": 0.783, "slab_gap_eV": 2.172, "highest_filled_state_shares": {"O": 0.95, "Si": 0.0, "Hf": 0.05, "Ra": 0.0, "Ge": 0.0}, "lowest_empty_state_shares": {"O": 0.56, "Si": 0.04, "Hf": 0.0, "Ra": 0.01, "Ge": 0.39}, "threshold_shift_V": -1.749, "largest_force_left_eV_per_angstrom": 0.886, "dopants": {"Ge": {"effective_coordination_number": 3.69, "oxygen_bond_angstrom": 1.722, "share_of_its_oxygens_on_Si": 0.64, "share_of_its_oxygens_on_Hf": 0.14}, "Ra": {"effective_coordination_number": 5.78, "oxygen_bond_angstrom": 2.785, "share_of_its_oxygens_on_Si": 0.52, "share_of_its_oxygens_on_Hf": 0.7}}, "Si_O_Si_bridges": 37, "oxygens_on_one_Si": 22, "O_O_bonds": 0}, "HSE06_on_that_structure": {"vacuum_step_hafnia_less_silica_eV": 0.717, "slab_gap_eV": 3.355}, "structure_from_the_learned_potentials": {"cell_angstrom": [10.5, 10.5, 30.0], "elements": "O Si Si Si O O O Si O O O O O O O Si O O Si Si O O Si O O Si O O Si O Si O Si O Si O O O Si O O O O O Si Si O O O Si O O O O Si O O Si O O O O O Si O Si O Si Si Si O O O O Hf O O O Hf Hf O Hf O Hf Hf O O Hf O O O O Hf O O O O Hf Hf O O O Hf O O Hf O O O O Hf O Hf Hf O O Hf Hf Hf O O O O O O O O O Hf O O Hf Hf Hf Hf O O O O Hf O O O O O O O O O Ra Ra O Ge O O Ge O O Ge Ge Ra Ra O O", "tags": "00010101100101010011101101110001011110000001000010010101011110101100010112121211111222221212111212222222112122211212121121221211112122121122211111111111111111111111", "positions_angstrom": [[7.743, 0.365, 5.824], [9.655, 6.299, 8.442], [7.18, 1.645, 6.699], [9.966, 7.436, 11.329], [1.966, 5.513, 6.026], [2.812, 4.022, 9.968], [10.245, 7.582, 7.657], [2.03, 9.106, 10.535], [1.582, 0.04, 11.173], [6.762, 8.245, 5.629], [7.498, 1.3, 8.277], [9.546, 0.466, 10.512], [8.402, 5.485, 7.792], [7.956, 0.307, 12.754], [0.429, 5.288, 8.364], [4.738, 1.037, 17.451], [3.124, 0.401, 7.05], [3.268, 7.054, 7.788], [0.46, 9.454, 17.744], [2.5, 4.67, 11.399], [9.427, 6.563, 10.038], [9.973, 4.476, 6.072], [4.186, 7.208, 11.247], [0.938, 7.986, 10.9], [5.882, 6.712, 7.616], [9.045, 6.628, 14.127], [8.947, 8.644, 11.54], [7.118, 10.066, 10.385], [1.796, 0.036, 7.92], [5.55, 1.588, 6.499], [4.544, 6.226, 8.374], [8.871, 8.162, 14.636], [3.195, 3.532, 8.466], [10.002, 6.675, 12.78], [5.597, 3.502, 16.097], [7.11, 5.31, 18.503], [7.645, 6.036, 13.502], [1.057, 1.199, 8.814], [6.973, 10.341, 8.826], [4.412, 6.795, 5.49], [4.245, 4.676, 7.992], [9.366, 8.758, 5.638], [4.045, 2.17, 8.575], [3.136, 6.108, 11.767], [7.913, 9.271, 6.218], [8.308, 4.665, 6.394], [7.144, 5.593, 5.591], [2.264, 9.379, 8.965], [2.934, 3.657, 12.59], [2.872, 6.86, 6.21], [5.365, 10.351, 8.468], [4.789, 6.626, 9.899], [7.734, 9.245, 7.867], [3.461, 8.664, 11.176], [6.051, 6.814, 6.005], [0.639, 2.462, 11.062], [7.751, 3.126, 6.368], [8.405, 10.154, 11.399], [6.117, 8.253, 14.878], [3.467, 8.352, 14.964], [7.58, 7.726, 17.142], [1.903, 3.441, 7.454], [8.59, 3.86, 11.093], [0.908, 4.65, 6.931], [0.156, 8.792, 19.202], [4.756, 7.468, 15.394], [0.64, 10.018, 6.949], [0.274, 8.526, 6.458], [4.538, 0.976, 7.617], [0.545, 1.012, 10.353], [1.712, 7.989, 5.82], [4.636, 3.366, 14.761], [7.489, 10.4, 15.996], [2.235, 5.801, 22.689], [7.827, 2.747, 20.187], [10.208, 2.305, 22.482], [3.655, 0.181, 20.672], [2.236, 9.301, 22.692], [4.575, 1.971, 20.426], [2.811, 5.651, 20.524], [4.349, 6.191, 19.484], [5.363, 4.599, 19.084], [1.66, 7.483, 20.918], [3.701, 9.3, 24.089], [6.366, 0.557, 22.987], [7.481, 2.308, 22.69], [4.953, 5.806, 22.505], [6.366, 7.555, 22.988], [5.756, 0.005, 18.262], [4.996, 0.554, 24.462], [10.493, 3.79, 17.025], [7.811, 4.057, 24.506], [2.168, 9.373, 20.21], [3.706, 3.778, 20.262], [3.959, 0.111, 16.348], [7.478, 9.306, 22.692], [1.187, 4.348, 20.943], [3.701, 2.299, 24.089], [8.958, 2.305, 24.07], [10.25, 7.555, 24.437], [7.81, 0.558, 24.505], [10.206, 5.804, 22.482], [3.7, 5.8, 24.087], [4.953, 9.305, 22.506], [6.298, 7.71, 20.637], [5.464, 9.433, 20.116], [2.553, 7.549, 24.506], [7.727, 9.353, 19.26], [2.553, 4.05, 24.505], [4.996, 7.551, 24.463], [1.121, 0.55, 22.97], [1.178, 8.388, 16.743], [3.171, 8.938, 17.053], [1.121, 4.05, 22.968], [3.716, 1.752, 18.45], [2.553, 0.55, 24.51], [7.855, 0.561, 17.905], [8.958, 5.804, 24.07], [8.718, 4.535, 17.171], [4.505, 7.371, 16.965], [10.251, 4.052, 24.438], [9.431, 6.141, 18.326], [10.248, 0.555, 24.438], [4.996, 4.054, 24.464], [1.545, 5.751, 18.968], [4.954, 2.307, 22.506], [0.808, 0.226, 20.838], [6.225, 0.665, 20.915], [7.713, 7.202, 19.065], [7.112, 4.021, 15.814], [2.236, 2.299, 22.692], [10.305, 5.784, 20.167], [1.12, 7.551, 22.968], [8.957, 9.304, 24.07], [9.396, 9.574, 20.564], [7.48, 5.805, 22.691], [9.494, 5.614, 15.293], [9.054, 7.436, 20.592], [7.811, 7.555, 24.504], [6.366, 4.056, 22.988], [10.206, 9.305, 22.482], [6.05, 2.511, 19.119], [8.813, 0.945, 19.995], [5.625, 4.668, 12.351], [6.4, 4.019, 20.936], [5.451, 2.0, 12.474], [0.907, 5.038, 11.411], [5.761, 1.922, 16.528], [9.213, 4.116, 20.076], [1.66, 5.57, 16.37], [0.975, 2.39, 19.076], [5.409, 7.482, 12.282], [7.628, 8.698, 15.746], [4.878, 6.04, 14.621], [9.738, 10.394, 17.358], [5.964, 6.117, 13.252], [1.837, 10.245, 18.217], [3.77, 8.77, 19.046], [10.216, 3.922, 10.912], [4.615, 3.37, 13.018], [7.987, 2.734, 13.465], [4.914, 10.257, 13.459], [4.732, 4.3, 17.181], [8.31, 2.544, 18.031]]}, "structure_after_r2SCAN": {"cell_angstrom": [10.5, 10.5, 30.0], "elements": "O Si Si Si O O O Si O O O O O O O Si O O Si Si O O Si O O Si O O Si O Si O Si O Si O O O Si O O O O O Si Si O O O Si O O O O Si O O Si O O O O O Si O Si O Si Si Si O O O O Hf O O O Hf Hf O Hf O Hf Hf O O Hf O O O O Hf O O O O Hf Hf O O O Hf O O Hf O O O O Hf O Hf Hf O O Hf Hf Hf O O O O O O O O O Hf O O Hf Hf Hf Hf O O O O Hf O O O O O O O O O Ra Ra O Ge O O Ge O O Ge Ge Ra Ra O O", "tags": "00010101100101010011101101110001011110000001000010010101011110101100010112121211111222221212111212222222112122211212121121221211112122121122211111111111111111111111", "positions_angstrom": [[7.743, 0.365, 5.824], [9.655, 6.299, 8.442], [7.18, 1.645, 6.699], [9.961, 7.437, 11.293], [1.966, 5.513, 6.026], [2.773, 4.019, 9.952], [10.245, 7.582, 7.657], [2.002, 9.052, 10.514], [1.532, -0.032, 11.168], [6.762, 8.245, 5.629], [7.498, 1.3, 8.277], [9.519, 0.483, 10.436], [8.402, 5.485, 7.792], [7.985, 0.324, 12.732], [0.429, 5.288, 8.364], [4.88, 1.426, 17.462], [3.124, 0.401, 7.05], [3.268, 7.054, 7.788], [0.69, 9.769, 17.771], [2.542, 4.578, 11.442], [9.39, 6.523, 10.036], [9.973, 4.476, 6.072], [4.183, 7.147, 11.273], [0.928, 7.903, 10.76], [5.882, 6.712, 7.616], [9.109, 6.879, 14.1], [8.974, 8.674, 11.44], [7.098, 10.083, 10.382], [1.796, 0.036, 7.92], [5.55, 1.588, 6.499], [4.544, 6.226, 8.374], [9.06, 8.463, 14.511], [3.195, 3.532, 8.466], [10.121, 6.803, 12.782], [5.509, 4.028, 16.246], [7.155, 5.856, 18.461], [7.751, 6.4, 13.345], [1.057, 1.199, 8.814], [6.973, 10.341, 8.826], [4.412, 6.795, 5.49], [4.245, 4.676, 7.992], [9.366, 8.758, 5.638], [4.045, 2.17, 8.575], [3.153, 6.036, 11.789], [7.913, 9.271, 6.218], [8.308, 4.665, 6.394], [7.144, 5.593, 5.591], [2.264, 9.379, 8.965], [3.062, 3.531, 12.553], [2.872, 6.86, 6.21], [5.365, 10.351, 8.468], [4.783, 6.599, 9.9], [7.734, 9.245, 7.867], [3.417, 8.587, 11.156], [6.051, 6.814, 6.005], [0.674, 2.398, 11.114], [7.751, 3.126, 6.368], [8.41, 10.18, 11.38], [6.319, 8.738, 14.834], [3.683, 8.54, 15.109], [7.969, 8.457, 17.151], [1.903, 3.441, 7.454], [8.613, 3.729, 11.783], [0.908, 4.65, 6.931], [0.272, 9.147, 19.209], [5.098, 7.867, 15.537], [0.64, 10.018, 6.949], [0.274, 8.526, 6.458], [4.538, 0.976, 7.617], [0.532, 0.988, 10.355], [1.712, 7.989, 5.82], [4.359, 4.018, 15.017], [7.804, 10.874, 15.88], [2.41, 6.184, 22.727], [7.891, 3.012, 20.14], [10.383, 2.688, 22.52], [3.86, 0.573, 20.785], [2.411, 9.684, 22.73], [4.684, 2.392, 20.453], [2.855, 6.033, 20.556], [4.376, 6.652, 19.575], [5.506, 5.118, 19.264], [1.849, 7.906, 20.96], [3.877, 9.683, 24.127], [6.541, 0.94, 23.026], [7.656, 2.691, 22.728], [5.128, 6.189, 22.543], [6.541, 7.938, 23.026], [5.998, 0.464, 18.238], [5.172, 0.937, 24.5], [10.492, 4.096, 16.993], [7.987, 4.44, 24.544], [2.399, 9.781, 20.278], [3.84, 4.201, 20.378], [4.114, 0.446, 16.39], [7.654, 9.689, 22.731], [1.25, 4.697, 20.983], [3.876, 2.682, 24.128], [9.133, 2.688, 24.108], [10.426, 7.938, 24.475], [7.985, 0.941, 24.543], [10.382, 6.187, 22.52], [3.875, 6.183, 24.125], [5.128, 9.688, 22.544], [6.458, 8.1, 20.647], [5.7, 9.852, 20.148], [2.728, 7.932, 24.544], [7.858, 9.76, 19.393], [2.729, 4.433, 24.543], [5.172, 7.934, 24.501], [1.297, 0.933, 23.008], [1.432, 8.71, 16.788], [3.429, 9.284, 17.147], [1.296, 4.433, 23.006], [3.845, 2.057, 18.517], [2.728, 0.932, 24.548], [8.13, 0.782, 17.913], [9.133, 6.187, 24.108], [8.773, 4.899, 17.209], [5.023, 7.954, 17.12], [10.427, 4.435, 24.476], [9.538, 6.513, 18.293], [10.424, 0.938, 24.476], [5.172, 4.436, 24.502], [1.585, 6.091, 19.012], [5.129, 2.69, 22.545], [0.992, 0.585, 20.876], [6.437, 1.148, 20.92], [7.906, 7.654, 19.004], [7.037, 4.494, 15.913], [2.411, 2.682, 22.73], [10.36, 6.066, 20.168], [1.296, 7.934, 23.006], [9.132, 9.687, 24.108], [9.597, 9.929, 20.617], [7.655, 6.188, 22.729], [9.454, 5.934, 15.341], [9.197, 7.776, 20.588], [7.986, 7.938, 24.542], [6.541, 4.439, 23.026], [10.382, 9.688, 22.52], [6.09, 3.035, 19.148], [9.05, 1.291, 19.964], [5.621, 4.798, 12.549], [6.647, 4.44, 20.976], [5.572, 2.14, 13.214], [0.946, 4.931, 11.616], [5.713, 2.42, 16.49], [9.277, 4.407, 19.873], [1.734, 5.945, 16.428], [1.064, 2.729, 19.059], [5.374, 7.51, 12.296], [7.876, 9.164, 15.591], [5.251, 6.403, 14.866], [10.031, 10.762, 17.313], [6.076, 6.259, 13.353], [2.043, 10.56, 18.291], [4.015, 9.198, 19.13], [10.191, 3.803, 11.436], [4.653, 3.56, 13.366], [8.035, 2.468, 14.224], [4.75, 10.215, 13.156], [4.722, 4.785, 17.412], [8.305, 2.755, 17.981]]}, "run_times": ["melt and quench of 2 cells with the learned potential PET-MAD, 64 runs (164 atoms): 2,034 to 4,594 s each on 4 vCPUs (AMD EPYC, Intel Xeon).", "r²SCAN relaxation, 128 runs (164 atoms): 271 to 3,019 s each on 16 vCPUs (AMD EPYC, Intel Xeon).", "HSE06 single point, 4 runs (164 atoms): 438 to 837 s each on 16 vCPUs (AMD EPYC, Intel Xeon)."]}